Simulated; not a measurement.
{"formula": "MnRh6Ga", "space_group": "P4/mmm", "property": "altermagnetism and spin splitting", "method": {"name": "r²SCAN", "program": "dft", "known_error": "Its classing of a given order agreed with a second analysis for all 137 antiferromagnets in our tests, so it is as sure as the calculated order and structure."}, "notes": ["The remaining notes are on the crystal's structure and ground state.", "r²SCAN can give a metal moments that are too large, or that the real one lacks, and can choose the wrong order."], "structure": {"cell": {"a": 5.378, "c": 3.79}, "sites": [["Mn", "1a", 0, 0, 0], ["Rh", "2f", 0, 0.5, 0], ["Rh", "4k", 0.2495, 0.2495, 0.5], ["Ga", "1c", 0.5, 0.5, 0]], "relaxed_in": "r²SCAN", "starting_structure": "a calculated one from the Alexandria database"}, "values": {"is_altermagnet": false, "largest_spin_moment_within_a_sphere_μB": 3.61}, "ground_state": {"method": "r²SCAN", "program": "dft", "energy_above_hull_meV_per_atom": 73, "magnetic_order": "antiferromagnetic"}, "notes_on_the_results": {"notes": ["In the calculated order, spins are parallel out to 3.79 Å, and opposed in all of the Mn–Mn pairs at 5.38 Å and in all at 6.58 Å. The real crystal's pattern can be another.", "It isn't an altermagnet, since a translation takes one spin's atoms to the other's, which makes the two spins' bands the same at every k-point. None of the orders that were searched is one."]}}